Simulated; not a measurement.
{"formula": "BaNi2Rh", "space_group": "Pmmn", "property": "plasma frequency and Fermi velocity", "method": {"name": "r²SCAN", "program": "The DFT code and BoltzTraP2 26.3.1", "known_error": "In our tests on 28 metals, its plasma frequencies missed the measured ones by 13% in the median and were mostly too high, most of all in the magnets Fe and FeSn, at 1.7 and 2.6 times the measured."}, "notes": ["BoltzTraP2 interpolated the bands from 546 irreducible k-points. The sums over the Fermi surface are at 300 K, without spin–orbit coupling. The plasma frequency is Drude's, unscreened. All electrons are taken to have one mean free path λ, which isn't calculated. Correlations that make electrons heavier are left out."], "caution": "The crystal's structure or ground state is in some doubt; see the notes after the results.", "structure": {"origin_choice": 2, "cell": {"a": 4.2, "b": 6.913, "c": 5.701}, "sites": [["Ba", "2a", 0.25, 0.25, 0.0981], ["Ni", "4e", 0.25, 0.0698, 0.5761], ["Rh", "2b", 0.25, 0.75, 0.4143]], "relaxed_in": "r²SCAN", "starting_structure": "a calculated one from the Alexandria database"}, "values": {"plasma_frequency_eV": 2.65, "rms_fermi_velocity_1e5_m_per_s": 3.0, "resistivity_times_mean_free_path_1e-16_ohm_m2": 21.8, "lowest_plasma_frequency_eV": 0.93, "highest_plasma_frequency_eV": 3.35, "resistivity_times_mean_free_path_along_best_axis_1e-16_ohm_m2": 13.0, "resistivity_times_mean_free_path_along_worst_axis_1e-16_ohm_m2": 162}, "ground_state": {"method": "r²SCAN", "program": "dft", "energy_above_hull_meV_per_atom": 58, "magnetic_order": "none", "kind_of_order_is_decided_in_this_method": false}, "notes_on_the_results": {"notes": ["The plasma frequency is 3.35 eV along a, 2.98 along b and 0.93 along c, with a root mean square of 2.65. On their own k-mesh, these sums have 0.61 states per eV and atom at the Fermi level.", "The resistivity times λ is 13.0 × 10⁻¹⁶ Ω m² along a, 18.4 along b and 162 along c, with a harmonic mean of 21.8.", "The remaining notes are on the crystal's structure and ground state.", "Another structure of this formula, one from Alexandria in space group R-3m, lies 12 meV per atom below the crystal.", "The magnetic order is undecided, since the lowest states are too close to rank with confidence."]}, "run_times": {"this_property": ["r²SCAN single point with band energies (8 atoms, 280 k-points, bands at 84 k-points): 31 s on 4 vCPUs (Intel Xeon).", "r²SCAN single point with band energies, 4 runs (8 atoms, 280 k-points): from 7 s (bands at 216 k-points) to 12 s (bands at 546 k-points) on 16 vCPUs (AMD EPYC), summing to 38 s.", "BoltzTraP2, band interpolation and Boltzmann transport, 3 runs (8 atoms, 7 bands): from 4 s (84 irreducible k-points) to 4 s (546 irreducible k-points) on 4 vCPUs (AMD EPYC), summing to 12 s.", "Together these used 13 vCPU-minutes."]}}